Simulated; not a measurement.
{"formula": "LaMnNiSi2", "space_group": "I-4m2", "property": "optical response and colour of a metal", "method": {"name": "r²SCAN", "program": "dft", "known_error": "In our tests on 21 metals, its reflectance near 633 nm missed the measured one by 4 percentage points in the median, but by 19 to 28 in copper, TiN and AuAl₂, and in an earlier test by 38 in VN."}, "notes": ["The spectrum is that of independent particles, without local fields or spin–orbit coupling. The free electrons' damping isn't calculated, but taken as 0.1 eV. The transitions between bands are smeared by 0.1 eV, and their lifetimes, which would smooth peaks and dips, are left out.", "A reflectance is a flat surface's at normal incidence, and the colour is that of its mirror reflection in daylight. They and ε are means over polarisations. The film is free-standing and has that mean ε, and the sunlight is AM1.5G. The sphere is far smaller than the wavelength, and a value for a range is a mean over photon energy.", "These are the figures of the magnetic order that is given, and can change much with that order. The plasma energy and colour can be far off if the moments are false. r²SCAN misplaces the f levels of La, so the transitions from or to them are unreliable.", "The lowest plasmon is taken as the first energy at which ε₁ rises through zero with an ε₂ under 2, or under 5 if that zero is sharp. The strongest peak of energy loss can lie far higher. Over 8 eV ε₁ often grazes zero, so the plasmon can be many eV wide, and another zero could have counted. Its energy hasn't been tested against measurement.", "The remaining notes are on the crystal's structure and ground state.", "r²SCAN can give a metal moments that are too large, or that the real one lacks, and can choose the wrong order."], "values": {"unscreened_plasma_energy_of_free_electrons_eV": 3.78, "least_unscreened_plasma_energy_over_polarisations_eV": 3.41, "polarisation_of_plasmon_and_onset": "along c", "lowest_plasmon_eV": 15.02, "interband_onset_eV": null, "reflectance_percent": {"450 nm": 46, "550 nm": 49, "633 nm": 47, "650 nm": 48}, "permittivity_at_633_nm": {"ε1": 4.8, "ε2": 17}, "interband_ε2": {"0.5 eV": 28, "0.75 eV": 22, "1 eV": 17, "1.25 eV": 15, "1.5 eV": 18, "2 eV": 17, "3 eV": 13, "5 eV": 9.4}, "colour_CIELAB": {"L*": 75, "a*": -1, "b*": 1, "C*": 2}, "sunlight_absorbed_by_an_opaque_piece_percent": 50, "daylight_through_a_10_nm_film_percent": 26, "width_of_hyperbolic_range_eV": 0.0, "absorption_of_a_small_sphere_in_water_um2_per_um3": {"400 to 700 nm": 15, "700 to 1350 nm": 6.4}, "mean_interband_ε2_from_800_to_2500_nm": 19}, "structure": {"cell": {"a": 4.142, "c": 10.095}, "sites": [["La", "2a", 0, 0, 0], ["Mn", "2c", 0, 0.5, 0.25], ["Ni", "2d", 0, 0.5, 0.75], ["Si", "4e", 0, 0, 0.3759]], "relaxed_in": "r²SCAN", "starting_structure": "a calculated one from the Open Quantum Materials Database"}, "ground_state": {"method": "r²SCAN", "program": "dft", "energy_above_hull_meV_per_atom": 12, "magnetic_order": "ferromagnetic"}, "notes_on_the_results": {"notes": ["The free electrons' plasma energy is 3.78 eV (3.4 across c and 4.4 along c). The plasmon is given for light polarised along c, where the crystal conducts best. That polarisation's ε₁ first rises through zero at 1.05 eV, but with an ε₂ of 13 that is too damped to count as a plasmon. The lowest zero that is sharp, or has little loss, is the plasmon at 15.02 eV.", "For light polarised along c, the ε₂ of the transitions between bands is already over 1 at 0.3 eV, the lowest energy that is looked at, so no onset is given. A clear window, in which it stays under 1 just above the plasmon, is looked for only where the plasmon lies under 5 eV.", "At 633 nm, depending on the polarisation, it reflects 47% across c and 49% along c, a contrast of 3 points by the unrounded values.", "The absorption of a small sphere of it in water has no strong, clear peak between 0.5 and 5 eV, but rises to 45 μm² per μm³ by 5 eV. The sphere's plasmon needs ε₁ near −3.5 and a small ε₂.", "From 2.31 eV to 2.95 eV, ε₁ is negative for one polarisation and positive for another, and that is the widest of several such stretches. But to count as hyperbolic it has to be larger in size than ε₂ in both, and no such range is 0.05 eV wide. Within that stretch it comes nearest at 2.44 eV, where ε is 4.2 + 13i across c and −4.0 + 18i along c."]}, "run_times": {"this_property": ["r²SCAN single point with independent-particle optics (5 atoms, 972 k-points, 486-point k-mesh for the optics, 78 bands, k·p interpolation between the k-points, spin-polarised): 1.7 min on 4 vCPUs (AMD EPYC)."]}}